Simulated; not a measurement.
{"formula": "Fr3PuO4(OH)2·3H2O", "space_group": "C2/c", "property": "electric field gradients and quadrupole couplings", "method": {"name": "r²SCAN+U (U = 1 eV on Pu)", "program": "dft", "known_error": "In our tests on 74 crystals, none a known magnet or with a U, 83 quadrupole couplings lay typically 10% from the measured ones, but small ones can be far off, and in four salts with nearly degenerate d orbitals Fe's Mössbauer splittings were mostly 1.6 to 3 times too large."}, "notes": ["The gradients are for atoms at rest. Vzz is the tensor's principal value of largest size. A coupling is the size of eQVzz/h, for the isotope's tabulated quadrupole moment Q (Stone, IAEA, INDC(NDS)-0833, 2021). A site's number counts its element's sites in the structure's order.", "Spin–orbit coupling is left out, which can move the gradients at and beside Pu. In our tests it moved some heavy elements' by next to nothing, and Bi's in Bi₂Se₃ by over half.", "We haven't compared a gradient at Fr1 and Fr2 with measurement, so the known error doesn't cover it.", "The gradients are those of the magnetic state, whose order, uneven filling of the orbitals or slight distortion can give a site a gradient or an asymmetry that the structure's symmetry forbids. Where it makes a site's atoms differ, the largest is given. An NQR line leaves out the hyperfine field of that order, which would split it.", "Our tests had no ²H. Where water or a CH₃, NH₃ or NH₄ group turns, a measured coupling is an average, and can be far smaller.", "The remaining notes are on the crystal's structure and ground state.", "Nearly all the compounds of Fr from which the hull is built are copies of like elements' compounds, so a missing competing phase is likelier than usual.", "With spin–orbit coupling a gap in r²SCAN+U is usually too narrow, so it needn't be nearer the real one than the gap without.", "r²SCAN+U can choose the wrong magnetic order, or give one to a crystal that really has none."], "caution": "Some of these results are doubtful; see the notes after them.", "structure": {"cell": {"a": 12.717, "b": 11.717, "c": 8.121, "beta": 92.42}, "sites": [["Fr", "4e", 0, 0.0647, 0.25], ["Fr", "8f", 0.1983, 0.4102, 0.4529], ["Pu", "4c", 0.25, 0.25, 0], ["O", "4e", 0, 0.5246, 0.25], ["O", "8f", 0.0699, 0.1854, 0.5861], ["O", "8f", 0.0795, 0.3403, 0.9911], ["O", "8f", 0.1874, 0.1268, 0.8852], ["O", "8f", 0.2228, 0.1819, 0.2001], ["H", "8f", 0.0125, 0.2424, 0.5674], ["H", "8f", 0.0305, 0.4234, 0.8367], ["H", "8f", 0.0609, 0.3804, 0.0896], ["H", "8f", 0.0958, 0.19, 0.7003]], "relaxed_in": "r²SCAN+U (U = 1 eV on Pu)", "starting_structure": "a guess, made by putting other elements into another crystal's structure, with its cell estimated from like compounds, by learned potentials and a fit to DFT's volumes"}, "values": {"sites": {"Fr1": {"Vzz_1e21_V_per_m2": 5.06, "asymmetry": 0.73}, "Fr2": {"Vzz_1e21_V_per_m2": 6.63, "asymmetry": 0.81}, "Pu": {"Vzz_1e21_V_per_m2": null}, "O1": {"Vzz_1e21_V_per_m2": -11.9, "asymmetry": 0.8, "Vzz_axis": "at 90° to the line to its nearest atom, an H", "isotope": "17O", "quadrupole_coupling_size_MHz": 7.34, "highest_NQR_line_MHz": 2.01}, "O2": {"Vzz_1e21_V_per_m2": -13.3, "asymmetry": 0.9, "Vzz_axis": "at 90° to the line to its nearest atom, an H", "isotope": "17O", "quadrupole_coupling_size_MHz": 8.25, "highest_NQR_line_MHz": 2.22}, "O3": {"Vzz_1e21_V_per_m2": 12.5, "asymmetry": 0.26, "Vzz_axis": "towards a neighbouring H", "isotope": "17O", "quadrupole_coupling_size_MHz": 7.72, "highest_NQR_line_MHz": 2.29}, "O4": {"Vzz_1e21_V_per_m2": 5.84, "asymmetry": 0.75, "Vzz_axis": "towards a neighbouring Pu", "isotope": "17O", "quadrupole_coupling_size_MHz": 3.62, "highest_NQR_line_MHz": 0.997}, "O5": {"Vzz_1e21_V_per_m2": 5.82, "asymmetry": 0.66, "Vzz_axis": "towards a neighbouring Pu", "isotope": "17O", "quadrupole_coupling_size_MHz": 3.6, "highest_NQR_line_MHz": 1.01}, "H1": {"Vzz_1e21_V_per_m2": 2.77, "asymmetry": 0.15, "isotope": "2H", "quadrupole_coupling_size_MHz": 0.191, "highest_NQR_line_MHz": 0.151}, "H2": {"Vzz_1e21_V_per_m2": 2.74, "asymmetry": 0.15, "isotope": "2H", "quadrupole_coupling_size_MHz": 0.19, "highest_NQR_line_MHz": 0.15}, "H3": {"Vzz_1e21_V_per_m2": 4.36, "asymmetry": 0.02, "isotope": "2H", "quadrupole_coupling_size_MHz": 0.301, "highest_NQR_line_MHz": 0.228}, "H4": {"Vzz_1e21_V_per_m2": 3.89, "asymmetry": 0.1, "isotope": "2H", "quadrupole_coupling_size_MHz": 0.269, "highest_NQR_line_MHz": 0.208}}}, "ground_state": {"method": "r²SCAN+U", "program": "dft", "energy_above_hull_meV_per_atom": 0, "magnetic_order": "ferromagnetic", "kind_of_order_is_decided_in_this_method": false}, "notes_on_the_results": {"notes": ["In 10²¹ V/m², Vzz comes out as −69.0 (asymmetry 0.33) at Pu. That isn't given as a value, since the f shell may be partly filled, and this calculation can't be relied on for which of its orbitals are filled.", "By Löwdin's projections, O1's p orbital along the axis of Vzz holds 1.94 electrons, and the two across it 1.60 each on average; O2's p orbital along the axis of Vzz holds 1.95 electrons, and the two across it 1.59 each on average; O3's p orbital along the axis of Vzz holds 1.48 electrons, and the two across it 1.79 each on average. These counts move charge from anions to cations, so they compare only between sites with like neighbours, and to about 0.03 electron. In our tests such counts followed large changes of a gradient, but not always those of about 10%.", "Where the asymmetry is near 1, Vzz's sign and axis say little.", "The remaining notes are on the crystal's structure and ground state.", "The ground state's moments on plutonium are the spins alone, without the orbital moments that spin–orbit coupling brings. The real moments on plutonium, and their order, may be quite different, or they may vanish.", "The magnetic order is undecided, since the lowest states are too close to rank with confidence. The spins lie 7.1 Å or more apart and hardly couple, so they would be paramagnetic at all but the lowest temperatures.", "The electrons with a U may settle in several states, and this is the lowest that a search found in this cell.", "The ground state's band edges weren't searched for again with spin–orbit coupling, so its gap with that may be too wide."]}, "run_times": {"this_property": ["r²SCAN+U single point with electric field gradients (42 atoms, 75 k-points, spin-polarised): 1.8 min on 16 vCPUs (Intel Xeon).", "r²SCAN+U single point (42 atoms, 75 k-points, spin-polarised): 2.6 min on 16 vCPUs (Intel Xeon).", "Together these used 70 vCPU-minutes."]}}